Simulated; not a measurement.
{"material": "amorphous Ge₂₈Se₆₂S₁₀", "family": "infrared chalcogenide glasses", "design": {"base": "Se", "second": "Ge", "second_percent": 28, "third": "S", "third_percent": 10, "fourth": null, "fourth_percent": 0}, "nominal_atomic_percent": {"Ge": 28.0, "S": 10.0, "Se": 62.0}, "method": "One cell of this glass, which learned potentials quenched from the melt and DFT then relaxed. One cell's values scatter about the glass's. The melts were cooled under a load, which was chosen to bring six trial glasses near their measured densities. So fast a quench leaves more disorder than a real glass has, and the composition may really crystallise or unmix. VASP then calculated the cells in r²SCAN+rVV10 at one k-point, without spin. A learned potential proposes how the ions follow a strain or a field, and directions in which it slides are pinned. That can leave one cell's modulus a fifth too high. The moduli are Voigt's averages, an upper bound. Neighbours are counted within 0.4 Å of the sum of their covalent radii but not across four-membered rings, and their means are over the atoms. The mean bond length averages each kind of bond's median. The formation energy is from the elements' crystals and molecules, with no correction. The electrons' responses are plain r²SCAN's. The spectrum is of independent electrons on a finer mesh, with the empty bands raised by HSE06's shift. Tauc's line is fitted where α is 100,000 to 400,000 per cm. The index is at 1550 nm, from that spectrum alone. The index leaves out the defects' absorption, below the Tauc gap or under 0.25 eV in r²SCAN. A nearly gapless cell's index can be a fifth from the others'.", "check_against_measurements": {"summary": "Against measurements on chalcogenide films and glasses, this method's mean error, and its root-mean-square error in a change, were: density 3% low and 4% (32 cases, and 1 with no value); Young's modulus 14% low and 20% (32 cases); index 7% high and 11% (18 cases); dielectric constant κ 4% high and 24% (8 cases, and 2 with no value); Tauc gap 22% low and 29% (27 cases). Over amorphous materials of all sorts, they were 1% high and 2% for 50 bond lengths, and 1% high and 13% for 53 coordination numbers. Between like materials the Tauc gap did no better than predicting no change. There were too few cases to judge dielectric constant κ. No formation energy or thermal conductivity was compared.", "properties": {"density": {"bar": "met", "least_change_taken_as_resolved": "10%"}, "Young's modulus": {"bar": "missed, with an error in a change of 20%, against a bar of 13% and 44% for predicting no change", "least_change_taken_as_resolved": "22%"}, "refractive index": {"bar": "missed, with an error in a change of 11%, against a bar of 3.5% and 22% for predicting no change", "least_change_taken_as_resolved": "13%"}, "mean bond length": {"bar": "missed, with an error in a change of 2.7% among films, against a bar of 2% and 22% for predicting no change", "least_change_taken_as_resolved": "4%"}, "mean coordination number": {"bar": "missed, with an error in a change of 13% (15% among films), against a bar of 10% and 69% for predicting no change", "least_change_taken_as_resolved": "17%"}}, "failed": {"Tauc gap, between like materials": "an error in a change of 29%, against a bar of 9% and 24% for predicting no change"}}, "atoms_in_the_cell": {"Ge": 28, "S": 10, "Se": 62}, "density_g_per_cm3": 4.013, "youngs_modulus_gpa": 14.927, "mean_coordination": 2.56, "mean_bond_length_angstrom": 2.361, "formation_energy_ev_per_atom": -0.171, "bulk_modulus_gpa": 12.318, "shear_modulus_gpa": 5.75, "failures": [], "structure_from_the_learned_potential": {"cubic_cell_side_angstrom": 14.477, "positions_angstrom": {"Ge": [[14.124, 4.994, 11.821], [4.096, 3.739, 13.78], [5.941, 4.903, 7.368], [13.528, 1.452, 7.131], [9.76, 3.122, 0.829], [0.136, 3.151, 3.901], [5.448, 2.352, 4.843], [4.329, 5.597, 10.525], [9.749, 10.549, 4.331], [11.368, 4.062, 3.131], [10.884, 13.828, 8.932], [14.264, 3.375, 9.344], [2.846, 3.314, 2.597], [7.264, 2.264, 13.293], [4.493, 0.511, 12.138], [3.758, 12.004, 10.438], [6.749, 1.367, 7.296], [6.146, 11.422, 3.785], [5.275, 9.913, 0.786], [6.972, 8.307, 12.757], [10.928, 7.767, 8.495], [12.957, 12.987, 14.26], [13.346, 10.406, 2.154], [4.56, 7.424, 13.116], [7.548, 7.02, 9.607], [12.172, 7.643, 12.145], [11.355, 13.817, 11.899], [1.717, 10.964, 7.907]], "S": [[6.251, 4.077, 14.104], [3.709, 7.651, 10.977], [3.663, 9.439, 13.84], [9.39, 2.952, 13.112], [6.576, 7.045, 7.597], [13.567, 13.656, 12.216], [3.255, 4.044, 11.743], [6.248, 9.173, 4.1], [11.953, 5.445, 12.042], [10.167, 9.38, 2.452]], "Se": [[9.691, 6.03, 9.508], [0.492, 11.676, 9.833], [12.01, 6.851, 6.576], [2.176, 4.004, 4.769], [10.182, 3.769, 5.196], [9.314, 13.567, 7.181], [10.678, 13.753, 14.147], [1.939, 10.931, 11.541], [1.206, 9.901, 2.257], [0.44, 5.619, 9.652], [8.633, 9.137, 5.935], [0.851, 2.33, 1.795], [10.027, 5.333, 1.634], [7.573, 3.395, 8.238], [3.247, 14.353, 10.234], [8.808, 6.828, 13.263], [5.682, 4.73, 5.003], [5.073, 12.73, 5.421], [4.431, 1.534, 6.836], [8.319, 12.321, 3.591], [4.804, 11.943, 1.911], [7.406, 13.923, 8.516], [14.379, 13.575, 1.461], [4.034, 10.853, 8.403], [10.669, 12.04, 10.468], [13.542, 1.216, 4.787], [3.372, 5.116, 1.119], [4.985, 8.283, 2.519], [5.241, 13.068, 13.302], [0.719, 6.012, 13.639], [12.982, 13.7, 7.812], [11.724, 2.148, 1.74], [7.268, 0.537, 0.445], [6.34, 1.673, 11.222], [0.833, 8.848, 7.25], [12.745, 12.436, 3.273], [11.658, 11.415, 5.308], [10.428, 8.526, 13.52], [12.272, 3.229, 8.028], [12.797, 10.604, 14.312], [10.05, 6.091, 5.482], [7.529, 1.225, 5.067], [4.536, 1.66, 2.798], [12.126, 8.518, 2.971], [1.18, 2.022, 8.007], [2.333, 8.27, 5.537], [14.156, 2.654, 11.606], [12.524, 8.681, 9.999], [14.293, 8.157, 13.209], [3.313, 1.488, 13.974], [3.772, 4.827, 8.353], [5.882, 11.823, 11.426], [1.108, 7.962, 3.588], [7.532, 9.172, 10.55], [1.472, 12.768, 6.334], [9.721, 9.765, 7.91], [10.744, 1.144, 10.484], [6.639, 5.396, 11.07], [13.376, 5.146, 3.711], [2.885, 12.137, 4.619], [7.938, 2.164, 2.01], [7.406, 10.14, 14.293]]}}, "structure_relaxed_by_dft": {"cubic_cell_side_angstrom": 14.422, "positions_angstrom": {"Ge": [[14.103, 4.943, 11.92], [4.157, 3.648, 13.789], [5.98, 4.919, 7.414], [13.481, 1.535, 7.095], [9.781, 2.829, 0.817], [0.18, 3.281, 3.876], [5.517, 2.401, 4.889], [4.403, 5.679, 10.545], [9.705, 10.495, 4.309], [11.354, 3.959, 3.139], [10.773, 13.74, 8.821], [14.278, 3.357, 9.4], [2.934, 3.346, 2.645], [7.245, 2.052, 13.234], [4.385, 0.317, 12.087], [3.301, 11.807, 10.274], [6.743, 1.39, 7.37], [6.106, 11.401, 3.901], [5.329, 9.756, 0.94], [7.302, 8.474, 12.633], [11.055, 7.727, 8.495], [12.955, 12.993, 14.135], [13.276, 10.478, 2.085], [4.862, 8.744, 12.239], [7.7, 7.02, 9.584], [12.129, 7.556, 12.228], [11.269, 13.833, 11.81], [1.371, 11.052, 7.634]], "S": [[6.326, 3.85, 14.181], [3.584, 7.793, 10.696], [3.626, 9.116, 14.031], [9.371, 2.77, 13.031], [6.566, 7.087, 7.671], [13.494, 13.691, 12.07], [3.298, 4.166, 11.79], [6.22, 9.147, 4.3], [11.906, 5.363, 12.085], [10.142, 9.323, 2.443]], "Se": [[9.771, 5.944, 9.405], [0.203, 11.884, 9.577], [12.076, 6.859, 6.514], [2.221, 4.119, 4.773], [10.284, 3.673, 5.276], [9.148, 13.336, 7.121], [10.669, 13.79, 14.088], [1.437, 10.766, 11.271], [1.217, 10.122, 2.226], [0.497, 5.609, 9.759], [8.627, 9.133, 5.976], [0.944, 2.417, 1.793], [9.771, 5.034, 1.72], [7.603, 3.416, 8.33], [3.09, 14.195, 10.181], [8.732, 6.746, 13.411], [5.776, 4.787, 5.039], [4.985, 12.853, 5.367], [4.43, 1.641, 6.874], [8.266, 12.263, 3.555], [4.776, 11.789, 1.973], [7.323, 13.822, 8.526], [0.017, 13.499, 1.348], [3.692, 10.849, 8.171], [10.629, 11.996, 10.425], [13.562, 1.318, 4.749], [3.497, 5.109, 1.142], [5.173, 8.113, 2.629], [4.995, 12.71, 13.224], [0.668, 5.913, 13.796], [12.852, 13.7, 7.624], [11.828, 2.059, 1.741], [7.216, 0.193, 0.273], [6.226, 1.503, 11.174], [0.449, 8.948, 7.016], [12.646, 12.465, 3.236], [11.59, 11.432, 5.261], [10.407, 8.41, 13.671], [12.298, 3.333, 8.044], [12.679, 10.607, 14.172], [10.103, 6.005, 5.517], [7.566, 1.223, 5.156], [4.583, 1.663, 2.868], [12.151, 8.535, 2.928], [1.203, 1.995, 8.007], [2.045, 8.179, 5.456], [14.148, 2.599, 11.661], [12.58, 8.611, 10.116], [14.184, 8.082, 13.399], [3.247, 1.414, 13.89], [3.811, 4.832, 8.415], [5.425, 11.289, 11.362], [1.074, 8.035, 3.349], [8.006, 9.219, 10.468], [1.271, 12.847, 6.064], [9.881, 9.738, 7.889], [10.573, 1.148, 10.335], [6.669, 5.569, 11.185], [13.304, 5.227, 3.579], [2.827, 12.153, 4.483], [8.163, 1.508, 1.972], [7.404, 10.216, 14.271]]}}, "run_times": ["melt and quench on a learned NEP in LAMMPS, and an anneal on PET-MAD-S 1.6, 6 runs (100 atoms): 1,118 to 1,173 s each on 4 vCPUs (AMD EPYC).", "r²SCAN+rVV10 relaxation in VASP, 6 runs (100 atoms): 340 to 1,731 s each on 16 vCPUs (AMD EPYC, Intel Xeon).", "r²SCAN response to a field in VASP, 4 runs (100 atoms): 1,503 to 2,465 s each on 16 vCPUs (AMD EPYC).", "r²SCAN+rVV10 force constants in VASP, 4 runs (100 atoms): 532 to 668 s each on 16 vCPUs (AMD EPYC).", "r²SCAN+rVV10 elastic constants in VASP, 6 runs (100 atoms): 816 to 2,507 s each on 16 vCPUs (AMD EPYC, Intel Xeon).", "HSE06 levels in VASP, 4 runs (100 atoms): 161 to 336 s each on 16 vCPUs (AMD EPYC).", "r²SCAN optical spectrum in VASP, 4 runs (100 atoms): 415 to 795 s each on 16 vCPUs (AMD EPYC, Intel Xeon)."]}